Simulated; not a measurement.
{"formula": "La6TeBr8", "space_group": "R-3", "property": "Bader charges", "method": {"name": "r²SCAN+rVV10, with Bader's analysis of the density", "program": "our DFT code", "known_error": "In our tests on over 100 crystals, our DFT code's and VASP's mean charges of an element differed by 0.01 e in the median, and by about 0.3 e at most, in perchlorates, where our DFT code's match a calculation with all the electrons."}, "notes": ["Sites are numbered by element in the order of the structure's list, and are given only where an element's atoms differ by 0.05 e or more.", "A Bader charge is not an oxidation state: in a salt it's usually smaller, and in an alloy it also counts how the atoms share the space.", "Our own script averages the atoms' charges, and gives any maximum of the density on a bond between two like atoms of a non-metal or metalloid to those atoms.", "Electrons between the atoms, as in an electride, count as an atom's unless the density has a maximum there.", "The values leave out spin–orbit coupling."], "values": {"mean_charges_e": {"La": 1.46, "Te": -1.63, "Br": -0.89}, "charges_of_unlike_sites_e": {"Br1": -1.27, "Br2": -0.76}, "mean_basin_volumes_Å3": {"La": 24.9, "Te": 39.7, "Br": 36.6}}, "structure": {"cell": {"a": 7.464, "c": 30.187}, "sites": [["La", "18f", -0.0031, 0.3452, 0.0575], ["Te", "3a", 0, 0, 0], ["Br", "6c", 0, 0, 0.3342], ["Br", "18f", 0.0027, 0.6781, 0.1175]], "relaxed_in": "r²SCAN+rVV10", "starting_structure": "a calculated one from the Alexandria database"}, "ground_state": {"method": "r²SCAN+rVV10", "program": "our DFT code", "energy_above_hull_meV_per_atom": 69, "magnetic_order": "none"}, "run_times": {"this_property": ["Our DFT code, r²SCAN+rVV10 single point with Bader charges (15 atoms, 196 k-points): 30 s on 16 vCPUs (Intel Xeon)."]}}